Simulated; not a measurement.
{"formula": "Ag2Cr3TaS8", "space_group": "P1", "property": "altermagnetism and spin splitting", "method": {"name": "r²SCAN", "program": "dft", "known_error": "Its classing of a given order agreed with a second analysis for all 137 antiferromagnets in our tests, so it is as sure as the calculated order and structure."}, "notes": ["The values leave out spin–orbit coupling.", "The remaining notes are on the crystal's structure and ground state.", "r²SCAN can choose the wrong magnetic order, or give one to a crystal that really has none."], "caution": "The crystal's structure or ground state is in some doubt; see the notes after the results.", "structure": {"cell": {"a": 6.041, "b": 6.917, "c": 14.213, "alpha": 81.85, "beta": 86.33, "gamma": 89.64}, "sites": [["Ag", "1a", 0, 0, 0], ["Ag", "1a", 0.0706, 0.5586, 0.9934], ["Ag", "1a", 0.261, 0.8798, 0.479], ["Ag", "1a", 0.7626, 0.6725, 0.4789], ["Cr", "1a", 0.3855, 0.6013, 0.7364], ["Cr", "1a", 0.4749, 0.7097, 0.2203], ["Cr", "1a", 0.8823, 0.861, 0.7361], ["Cr", "1a", 0.8913, 0.3488, 0.7357], ["Cr", "1a", 0.9662, -0.0295, 0.2211], ["Cr", "1a", 0.9756, 0.4557, 0.2231], ["Ta", "1a", 0.4293, 0.1238, 0.7385], ["Ta", "1a", 0.5033, 0.2367, 0.2201], ["S", "1a", 0.0361, 0.5784, 0.8257], ["S", "1a", 0.0472, 0.0767, 0.8298], ["S", "1a", 0.152, 0.7376, 0.1306], ["S", "1a", 0.1601, 0.2438, 0.1226], ["S", "1a", 0.233, 0.8788, 0.6454], ["S", "1a", 0.2328, 0.3808, 0.64], ["S", "1a", 0.2889, 0.4353, 0.3187], ["S", "1a", 0.2916, 0.9348, 0.3105], ["S", "1a", 0.5386, 0.8237, 0.8334], ["S", "1a", 0.5504, 0.331, 0.8404], ["S", "1a", 0.6501, -0.0109, 0.1232], ["S", "1a", 0.6646, 0.4994, 0.117], ["S", "1a", 0.734, 0.6318, 0.6464], ["S", "1a", 0.7434, 0.1374, 0.6313], ["S", "1a", 0.7926, 0.6893, 0.3114], ["S", "1a", 0.7933, 0.1841, 0.3251]], "relaxed_in": "r²SCAN", "starting_structure": "a calculated one from the Alexandria database"}, "values": {"is_altermagnet": false, "largest_spin_moment_within_a_sphere_μB": 2.7}, "ground_state": {"method": "r²SCAN", "program": "dft", "energy_above_hull_meV_per_atom": 8, "magnetic_order": "antiferromagnetic"}, "notes_on_the_results": {"notes": ["In the calculated order, spins are opposed in all of the Cr5–Cr6 pairs at 3.36 Å and in all of the Cr3–Cr4 pairs at 3.37 Å. An element's sites are numbered as they come in the structure. The real crystal's pattern can be another.", "It isn't an altermagnet, since a translation takes one spin's atoms to the other's, which makes the two spins' bands the same at every k-point. None of the orders that were searched is one.", "The remaining notes are on the crystal's structure and ground state.", "The crystal's relaxation moved far from the starting structure.", "The crystal lies 8 meV per atom above another structure of this formula, one from the Materials Project in space group Pmna.", "Without a U, the gap in r²SCAN of a compound with moments on an open d shell can be several times too narrow."]}}